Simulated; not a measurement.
{"formula": "LaFe2SiP", "space_group": "I4mm", "property": "magnetic moments under pressure", "method": {"name": "r²SCAN, from cells of slightly less and more volume with the shape and atoms relaxed, at 0 K", "program": "dft", "known_error": "In our tests of r²SCAN on three strongly magnetic metals, the net moment's fall with pressure was within 12% of the measured one in two of them, but three times too small in YFe₂, and in 29 crystals whose d ln m/d ln V was 1 or more, another meta-GGA found no magnetic order in half, and typically differed by a factor of two in the rest."}, "notes": ["The remaining notes are on the crystal's structure and ground state.", "r²SCAN puts the magnetic metals Cr, Fe and Co too low in energy beside many of their compounds, so one that has been made can seem unstable, most of all where that element is among its competing phases.", "r²SCAN can give a metal moments that are too large, or that the real one lacks, and can choose the wrong order."], "caution": "The crystal's structure or ground state is in some doubt; see the notes after the results.", "structure": {"cell": {"a": 4.011, "c": 10.325}, "sites": [["La", "2a", 0, 0, 0], ["Fe", "4b", 0, 0.5, 0.2433], ["Si", "2a", 0, 0, 0.3596], ["P", "2a", 0, 0, 0.6324]], "relaxed_in": "r²SCAN", "starting_structure": "a calculated one from the Open Quantum Materials Database"}, "values": {"log_moment_slope_with_log_volume": 1.06, "hydrostatic_bulk_modulus_GPa": 89.0}, "ground_state": {"method": "r²SCAN", "program": "dft", "energy_above_hull_meV_per_atom": 182, "magnetic_order": "antiferromagnetic"}, "notes_on_the_results": {"notes": ["With 2% less and more volume (steps of 0.02 in ln V), and the shape and atoms relaxed, in the same magnetic order, the pressure changes by +1.89 and −1.67 GPa, which is a bulk modulus of 89.0 GPa. Each 1% of volume changes a by 0.18% and c by 0.64%.", "The integral of the spin density's size, which is 1.06 μB per atom, changes by −2.24% when squeezed and by +2.00% when stretched, so d ln m/d ln V is 1.06.", "The remaining notes are on the crystal's structure and ground state.", "In its magnetic order, a distortion strains the crystal by up to 1.2%, which is averaged out in the structure that is given."]}, "run_times": {"this_property": ["r²SCAN relaxation in a fixed cell, 8 runs (10 atoms, 560 k-points, spin-polarised): from 13 s (1 step) to 41 s (4 steps) on 16 vCPUs (AMD EPYC), summing to 3.5 min."]}}